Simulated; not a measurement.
{"formula": "InSb2Se4Br", "space_group": "C2/m", "property": "the gap and the moments in HISS, a hybrid with two range separations", "method": {"name": "a middle-range hybrid, starting from the crystal as relaxed in r²SCAN+rVV10", "program": "dft", "run_in": "HISS", "in_general": "HISS has exact exchange only at middle range (Lucero et al., 2012). Spin–orbit coupling and zero-point motion are left out. Allowing for those, in our tests it usually beat HSE06 in main-group semiconductors above 1.5 eV (tetrahedral ones mostly within 0.3), copper and silver halides, and wide-gap ionic crystals, though there it stays too narrow. Narrower gaps were too wide, and transition-metal oxides' by up to 3 eV. The DFT code gives the levels and the moments, and our own scripts find the band edges among them.", "caveats": ["The authors of HISS fitted its three parameters partly to the band gaps of a small set of solids, and this crystal may have been among them."]}, "notes": ["The DFT code calculated the crystal as relaxed in r²SCAN+rVV10, with no atom moved, in HISS, which has exact exchange only at middle range, on PBE: at most 36%, where two electrons are 0.8 Å apart, and none where they meet or are far apart."], "values": {"band_gap_by_HISS_in_eV": 1.84, "excess_of_the_least_direct_gap_over_the_band_gap_by_HISS_in_eV": 0.09}, "structure": {"cell": {"a": 20.929, "b": 4.005, "c": 12.056, "beta": 118.65}, "sites": [["In", "4i", 0.1636, 0, 0.4394], ["Sb", "4i", 0.2038, 0, 0.0933], ["Sb", "4i", 0.4523, 0, 0.2222], ["Se", "4i", 0.0381, 0, 0.2162], ["Se", "4i", 0.1798, 0, 0.8594], ["Se", "4i", 0.2877, 0, 0.6556], ["Se", "4i", 0.4015, 0, 0.9768], ["Br", "4i", 0.395, 0, 0.4669]], "relaxed_in": "r²SCAN+rVV10", "starting_structure": "a measured one from the Crystallography Open Database"}, "notes_on_the_results": {"notes": ["Band gap (HISS): 1.84 eV, indirect, from a point near k = (0.52, 0, 0.04) to a point near k = (0.5, 0, −0.5). At their nearest, the two edges' k-points lie 0.27 Å⁻¹ apart. The least direct gap is 1.93 eV, at a point near k = (0.52, 0, 0.04). r²SCAN+rVV10's own gap is 1.27 eV, and its least direct gap is 1.36 eV. Here k is in the reciprocal axes of the conventional cell."]}, "run_times": {"this_calculation": ["HISS single point with band energies (16 atoms, 48 k-points, bands at 6 k-points): 2.1 h on 32 vCPUs (Intel Xeon)."]}}